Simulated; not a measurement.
{"formula": "BAs", "crystal": "BAs", "space_group": "F-43m", "property": "how much a point defect lowers the lattice thermal conductivity", "of": {"defect": "O between the atoms", "charge": 0, "unpaired_electrons": 0, "masses_amu": {"O": 16.0}, "1e20_per_cm3_as_percent_of_the_atoms": 0.14}, "series": ["Defects between the atoms in BAs, at a charge of 0, as scatterers of heat", "O between the atoms in BAs, at each charge, as a scatterer of heat", "O between the atoms in different crystals, at a charge of 0, as a scatterer of heat"], "method": {"programs": "VASP 6.6.1 for the forces, phono3py 4.13 for three-phonon scattering and the Boltzmann equation, FourPhonon 1.3 for four-phonon scattering, and our own scripts for the sum over the three lowest branches, isotope scattering (by Tamura's formula), relaxations, force constants and T-matrix", "steps": ["The defect's spin and starting structure were taken from a separate search of ours in VASP, among several structures. By that search's energies in r²SCAN, set against HSE06's band edges, this is its stable charge for Fermi levels from 0 to 1.83 eV above the valence-band top, in a gap of 1.83 eV.", "It was relaxed in r²SCAN in supercells of 64 and 216 sites, and from r²SCAN's structure in HSE06 and in PBEsol in 64, each at that method's own lattice constants. Since one k-point can distort a defect in the small supercell, r²SCAN relaxed it there with 4 symmetric ones, and the force that one alone then leaves was taken out of the other two methods' relaxations. Its distances and stretching constants are given for the large supercell in r²SCAN, and for the small one in the other two.", "In each of those, force constants were calculated for the guest and its first neighbours, and for any far-moved or spin-bearing atoms and their neighbours, by moves of ±0.02 Å, with symmetry used for equivalent atoms. In r²SCAN's small supercell that was done for the nearest 18 atoms, out to about the second neighbours, and every method takes the outer ones' part from there. HSE06 and PBEsol take the change from the small supercell to the large one from r²SCAN. Further out, to about 9 Å, the change in the force constants comes from the defect's strain and the pure crystal's third-order constants.", "Each phonon's rate of scattering is the T-matrix's, which holds to all orders for one defect in an endless crystal (after Mingo and others, 2010). It's averaged over the defect's orientations, multiplied by the concentration, and added to the phonon's other rates. A rate that is given for a frequency is a weighted mean over the phonons within about 12% of it, each scaled to it as the fourth power (or within about 20% and as the square, for the pure crystal's). So near a sharp resonance it can be far from the rate at that very frequency. Mass and bonds interfere, so their separate parts don't add up to the whole. A resonance here is a frequency at which one scattering channel's phase shift rises through an odd multiple of π/2, where that channel scatters as strongly as it can. It may be sharp or very broad, and is counted only if the shift goes on by at least 0.1π before it falls back. The shifts are found with the crystal's spectrum smoothed over about 0.2% of its highest frequency, so a resonance that needs a sharper feature of that spectrum, such as a flat band's edge, isn't counted. In 200 tests on coarser grids of frequencies and wavevectors, 96% gave the same result within 3%. In the others the lowest resonance moved by up to 60%, or was found on only one grid.", "The pure crystal was relaxed in each method, at 0 K and with no thermal expansion. HSE06's was relaxed in r²SCAN with the hybrid's change in the forces and stress added, as found in a supercell of 64 atoms.", "Its harmonic force constants come from moving each atom by ±0.02 Å, in r²SCAN in a supercell of 216 atoms. HSE06's and PBEsol's are those, plus the method's own difference from r²SCAN in 64 atoms. Each supercell has one k-point, away from Γ, and a cutoff of 420 eV. The dipoles' long-range part has VASP's Born charges in PBEsol, and the electronic permittivity in r²SCAN from our DFT code.", "Its third- and fourth-order constants were fitted to the forces in small, randomly shaken supercells, in r²SCAN and in PBEsol. HSE06 has no fit of its own. It takes r²SCAN's, with the third order multiplied by 1.04, the ratio of the two methods' cubic forces in one shaken supercell.", "The conductivity is the lattice's alone, with three-phonon, four-phonon and natural isotope scattering, and is a mean over directions unless one is named. Relaxation times were summed over a mesh of 29,791 wavevectors, except in the three lowest branches, which our own script summed over 6,000 distinct ones that crowd towards Γ. There the three- and four-phonon rates are interpolated, with the three-phonon ones near Γ calculated on meshes two and four times as fine. For longer waves than were calculated, both are taken to fall as the square of the frequency. What the full solution of the Boltzmann equation adds to the relaxation times' result was taken from a mesh of 9,261 wavevectors, and the tunnelling between branches was added."], "known_error": "This method missed our pass mark against measurements at 300 K. For 11 impurities that give few free carriers, r²SCAN's added thermal resistivity is typically off by a factor of 1.6, either way, where the mark was 1.5. The worst three are off by 2.5 to 3, and the conductivity itself typically by 22%. Of 21 pairs of their samples that differ clearly, 15 are in the right order. A twelfth impurity gave no result. No interstitial is in that check. The change in the force constants is cut off beyond the nearest atoms, in every method alike. Against r²SCAN's own forces for a frozen sound wave, on ten dopants, that put the bonds' part of the scattering off by about 10% in the middle of the acoustic band, and by a typical factor of 1.5 (2.7 at worst) at the lowest frequencies tested, either way. Against published calculations of 12 defects, r²SCAN's added resistivity is within 40% for nine. For three shallow dopants it's about two to four times smaller than theirs, which we haven't explained."}, "results": {"r²SCAN": {"mean_conductivity_at_300_K_W_per_m_K": {"pure": 1450, "1e17 per cm³": 1430, "1e18 per cm³": 1290, "1e19 per cm³": 708, "1e20 per cm³": 204, "1e21 per cm³": 69.9}, "defects_per_cm3_that_lower_it_by": {"a tenth": 9e+17, "half": 9.6e+18}, "with_1e20_defects_per_cm3": {"fall_at_300_K_percent": 86, "added_thermal_resistivity_at_300_K_m_K_per_kW": 4.2, "conductivity_at_300_K_with_part_of_the_scattering_W_per_m_K": {"the change of the bonds alone, as if the guest had no mass": 199}, "other_conductivities_W_per_m_K": {"at 200 K": {"pure": 2620, "with_defects": 271}, "at 400 K": {"pure": 882, "with_defects": 172}, "at 600 K": {"pure": 435, "with_defects": 136}, "with boundaries that limit free paths to 20 nm, at 300 K": {"pure": 24.7, "with_defects": 20.1}, "with boundaries that limit free paths to 100 nm, at 300 K": {"pure": 111, "with_defects": 58.8}, "with boundaries that limit free paths to 1000 nm, at 300 K": {"pure": 617, "with_defects": 131}}, "below_which_half_of_the_heat_is_carried_by_relaxation_times_at_300_K": {"frequency_THz": {"pure": 5.7}, "free_path_nm": {"pure": 870}}, "mean_scattering_rates_of_phonons_at_300_K_per_ns": {"1.5 THz": {"by_the_defects": 51, "by_their_bonds_alone": 0.072, "in_the_pure_crystal": 3.8}, "2 THz": {"by_the_defects": 0.65, "by_their_bonds_alone": 1.7, "in_the_pure_crystal": 7.9}, "3 THz": {"by_the_defects": 2.4, "by_their_bonds_alone": 12, "in_the_pure_crystal": 8.1}, "4 THz": {"by_the_defects": 21, "by_their_bonds_alone": 22, "in_the_pure_crystal": 4.7}, "6 THz": {"by_the_defects": 41, "by_their_bonds_alone": 38, "in_the_pure_crystal": 3.8}, "8 THz": {"by_the_defects": 36, "by_their_bonds_alone": 34, "in_the_pure_crystal": 9.2}}}, "lowest_resonance": {"frequency_THz": 1.5}, "the_guest's_neighbours": [{"to": "1 B", "distance_Å": 1.38, "stretching_constant_eV_per_Å2": 27.7}, {"to": "1 As", "distance_Å": 1.72, "stretching_constant_eV_per_Å2": 25.5}, {"to": "1 As", "distance_Å": 2.4, "stretching_constant_eV_per_Å2": 4.3}, {"to": "2 B", "distance_Å": 2.67, "stretching_constant_eV_per_Å2": 2.5}], "principal_stiffnesses_against_moving_that_atom_alone_eV_per_Å2": {"O": [1.4, 10.1, 61.6]}}, "HSE06": {"mean_conductivity_at_300_K_W_per_m_K": {"pure": 1620, "1e17 per cm³": 1600, "1e18 per cm³": 1430, "1e19 per cm³": 766, "1e20 per cm³": 217, "1e21 per cm³": 74.0}, "defects_per_cm3_that_lower_it_by": {"a tenth": 8.4e+17, "half": 8.8e+18}, "with_1e20_defects_per_cm3": {"fall_at_300_K_percent": 87, "added_thermal_resistivity_at_300_K_m_K_per_kW": 4.0, "conductivity_at_300_K_with_part_of_the_scattering_W_per_m_K": {"the change of the bonds alone, as if the guest had no mass": 213}, "other_conductivities_W_per_m_K": {"at 200 K": {"pure": 2810, "with_defects": 290}, "at 400 K": {"pure": 1010, "with_defects": 184}, "at 600 K": {"pure": 505, "with_defects": 146}, "with boundaries that limit free paths to 20 nm, at 300 K": {"pure": 25.3, "with_defects": 20.6}, "with boundaries that limit free paths to 100 nm, at 300 K": {"pure": 114, "with_defects": 61.0}, "with boundaries that limit free paths to 1000 nm, at 300 K": {"pure": 657, "with_defects": 138}}, "below_which_half_of_the_heat_is_carried_by_relaxation_times_at_300_K": {"frequency_THz": {"pure": 5.8}, "free_path_nm": {"pure": 960}}, "mean_scattering_rates_of_phonons_at_300_K_per_ns": {"1.5 THz": {"by_the_defects": 46, "by_their_bonds_alone": 0.064, "in_the_pure_crystal": 3.2}, "2 THz": {"by_the_defects": 0.64, "by_their_bonds_alone": 1.3, "in_the_pure_crystal": 6.8}, "3 THz": {"by_the_defects": 2.2, "by_their_bonds_alone": 13, "in_the_pure_crystal": 7.6}, "4 THz": {"by_the_defects": 20, "by_their_bonds_alone": 21, "in_the_pure_crystal": 4.7}, "6 THz": {"by_the_defects": 41, "by_their_bonds_alone": 38, "in_the_pure_crystal": 3.5}, "8 THz": {"by_the_defects": 34, "by_their_bonds_alone": 32, "in_the_pure_crystal": 8.4}}}, "lowest_resonance": {"frequency_THz": 1.5}, "the_guest's_neighbours": [{"to": "1 B", "distance_Å": 1.38, "stretching_constant_eV_per_Å2": 29.6}, {"to": "1 As", "distance_Å": 1.71, "stretching_constant_eV_per_Å2": 27.1}, {"to": "1 As", "distance_Å": 2.36, "stretching_constant_eV_per_Å2": 4.6}, {"to": "2 B", "distance_Å": 2.65, "stretching_constant_eV_per_Å2": 2.6}], "principal_stiffnesses_against_moving_that_atom_alone_eV_per_Å2": {"O": [1.4, 10.5, 64.1]}}, "PBEsol": {"mean_conductivity_at_300_K_W_per_m_K": {"pure": 1250, "1e17 per cm³": 1240, "1e18 per cm³": 1130, "1e19 per cm³": 671, "1e20 per cm³": 205, "1e21 per cm³": 70.3}, "defects_per_cm3_that_lower_it_by": {"a tenth": 1.1e+18, "half": 1.2e+19}, "with_1e20_defects_per_cm3": {"fall_at_300_K_percent": 84, "added_thermal_resistivity_at_300_K_m_K_per_kW": 4.1, "conductivity_at_300_K_with_part_of_the_scattering_W_per_m_K": {"the change of the bonds alone, as if the guest had no mass": 201}, "other_conductivities_W_per_m_K": {"at 200 K": {"pure": 2250, "with_defects": 275}, "at 400 K": {"pure": 770, "with_defects": 172}, "at 600 K": {"pure": 382, "with_defects": 133}, "with boundaries that limit free paths to 20 nm, at 300 K": {"pure": 24.3, "with_defects": 19.8}, "with boundaries that limit free paths to 100 nm, at 300 K": {"pure": 108, "with_defects": 58.3}, "with boundaries that limit free paths to 1000 nm, at 300 K": {"pure": 569, "with_defects": 131}}, "below_which_half_of_the_heat_is_carried_by_relaxation_times_at_300_K": {"frequency_THz": {"pure": 5.4}, "free_path_nm": {"pure": 840}}, "mean_scattering_rates_of_phonons_at_300_K_per_ns": {"1.5 THz": {"by_the_defects": 1.2, "by_their_bonds_alone": 0.17, "in_the_pure_crystal": 3.5}, "2 THz": {"by_the_defects": 0.47, "by_their_bonds_alone": 55, "in_the_pure_crystal": 7.3}, "3 THz": {"by_the_defects": 2.9, "by_their_bonds_alone": 7.7, "in_the_pure_crystal": 6.9}, "4 THz": {"by_the_defects": 29, "by_their_bonds_alone": 30, "in_the_pure_crystal": 4.9}, "6 THz": {"by_the_defects": 41, "by_their_bonds_alone": 34, "in_the_pure_crystal": 4.0}, "8 THz": {"by_the_defects": 36, "by_their_bonds_alone": 35, "in_the_pure_crystal": 11}}}, "lowest_resonance": {"frequency_THz": 1.3}, "the_guest's_neighbours": [{"to": "1 B", "distance_Å": 1.39, "stretching_constant_eV_per_Å2": 28.0}, {"to": "1 As", "distance_Å": 1.74, "stretching_constant_eV_per_Å2": 23.1}, {"to": "1 As", "distance_Å": 2.35, "stretching_constant_eV_per_Å2": 4.4}, {"to": "2 B", "distance_Å": 2.65, "stretching_constant_eV_per_Å2": 2.4}], "principal_stiffnesses_against_moving_that_atom_alone_eV_per_Å2": {"O": [1.3, 10.4, 57.0]}}}, "agreement": "At 300 K, 1e20 of these defects per cm³ lower the mean conductivity by 86% in r²SCAN, 87% in HSE06 and 84% in PBEsol. So the methods agree closely on the added resistivity, whose largest value is 1.06 times the smallest. The lowest resonance is at 1.5 THz in r²SCAN, 1.5 THz in HSE06 and 1.3 THz in PBEsol.", "structure": {"host": {"cell_in_Å": {"r²SCAN": {"a": 4.787}, "HSE06": {"a": 4.768}, "PBEsol": {"a": 4.778}}, "sites_in_r²SCAN": [["B", "4a", 0.0, 0.0, 0.0], ["As", "4c", 0.25, 0.25, 0.25]], "starting_structure": "a measured one from the Crystallography Open Database"}, "the_guest's_place_in_r²SCAN_as_fractions_of_the_cell": [0.568, 0.068, 0.712], "nearby_atoms_in_r²SCAN_in_Å_from_the_guest_with_x_along_a_and_y_in_the_plane_of_a_and_b": [["O", 0.0, 0.0, 0.0], ["B", -0.55, -0.55, -1.14], ["As", 1.17, 1.17, 0.47], ["As", -1.69, -1.69, 0.12], ["B", -0.26, 2.2, 1.49], ["B", 2.2, -0.27, 1.49], ["As", -1.58, 0.84, -2.27], ["As", 0.84, -1.58, -2.27], ["B", -2.72, -0.36, 1.34], ["B", -0.36, -2.72, 1.34], ["As", -1.49, 0.87, 2.54], ["As", 0.87, -1.49, 2.54], ["B", 2.13, 2.13, -1.02], ["B", -2.7, 2.05, -1.01], ["B", 2.05, -2.7, -1.01], ["As", -1.49, 3.26, 0.19], ["As", 3.26, -1.49, 0.19]]}, "notes": {"on all the methods": ["These values are for this defect alone, spread at random, with no clusters or precipitates. The higher concentrations may be far more than the crystal can dissolve.", "Spin–orbit coupling is left out.", "In r²SCAN, the added resistivity at 1e20 per cm³ changes by 3.1% without the finest mesh of wavevectors, by relaxation times, and by 1.3% if the second neighbours' own force constants come from the strain alone.", "In the small supercell, one k-point leaves a force of up to 0.40 eV/Å in r²SCAN on the structure that was relaxed with several. So the defect feels its periodic images strongly there, and the other methods' differences from r²SCAN are less sure.", "The pure crystal's own force constants and scattering rates were calculated once beforehand, in 80 core-hours, which the runs below leave out."], "on r²SCAN": ["The guest is held so loosely that it would move by 0.34 Å (root mean square) along its softest direction at 300 K, against 0.06 Å in the pure crystal. Harmonic force constants describe that poorly, so these values are rough."], "on HSE06": ["The guest is held so loosely that it would move by 0.34 Å (root mean square) along its softest direction at 300 K, against 0.05 Å in the pure crystal. Harmonic force constants describe that poorly, so these values are rough."], "on PBEsol": ["The guest is held so loosely that it would move by 0.39 Å (root mean square) along its softest direction at 300 K, against 0.06 Å in the pure crystal. Harmonic force constants describe that poorly, so these values are rough."]}, "run_times": ["r²SCAN relaxation in VASP, 2 runs (65 to 217 atoms): 523 to 695 s each on 32 vCPUs (AMD EPYC).", "r²SCAN relaxation in VASP (65 atoms): 261 s on 16 vCPUs (AMD EPYC).", "r²SCAN force constants in VASP (65 atoms): 1,339 s on 16 vCPUs (AMD EPYC).", "the change in the force constants, and the supercell's stability, 4 runs: 1 to 3 s each on 4 vCPUs (AMD EPYC).", "r²SCAN force constants in VASP, 3 runs (217 atoms): 1,199 to 1,480 s each on 32 vCPUs (Intel Xeon).", "the T-matrix, and the Boltzmann equation in phono3py, 3 runs: 300 to 429 s each on 16 vCPUs (AMD EPYC).", "the scattering's phase shifts, for any resonances, 3 runs: 61 to 79 s each on 16 vCPUs (AMD EPYC, Intel Xeon).", "HSE06 relaxation in VASP (65 atoms): 241 s on 16 vCPUs (AMD EPYC).", "HSE06 force constants in VASP (65 atoms): 2,543 s on 16 vCPUs (Intel Xeon).", "PBEsol relaxation in VASP (65 atoms): 56 s on 16 vCPUs (AMD EPYC).", "PBEsol force constants in VASP (65 atoms): 339 s on 16 vCPUs (AMD EPYC)."]}